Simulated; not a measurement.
{"reaction": "[Co(C₃H₄N₂)₂(H₂O)₄]²⁺ ⇌ [Co(C₃H₄N₂)₂(OH)(H₂O)₂]⁺ + H₂O + H⁺", "what": "Loss of a proton from Co(II) with 2 × imidazole, at a net charge of +2", "ligand": {"name": "imidazole", "as_a_neutral_molecule": "C₃H₄N₂", "SMILES_without_its_movable_protons,_and_with_its_donors_numbered": "c1c[n-:1]c[n:2]1"}, "about": "An equilibrium in water at 25 °C and infinite dilution, of the sort that decides what wet etches, cleans and polishes dissolve and keep in solution. A complex here has one central atom, and is given in its lowest form found, with whatever number of bound waters that has. Ions and ligands are crossed to fill series, so many of these species would really precipitate, polymerise or react further, or form too slowly to be seen, and none of that is considered.", "series": ["Loss of a proton from M(II) with 2 × imidazole, at a net charge of +2", "Loss of a proton from Co(II) with 2 × L, at a net charge of +2", "Loss of a proton from Co(II) with n × imidazole, at a net charge of +2", "Loss of a proton from Co(II) with 2 × imidazole, at a net charge of q"], "method": {"solvent": "There are two models of the water, both inside a continuum. The fuller one gives each solute 12 explicit outer waters, beyond any that are bound to its centre. The other has no outer waters. The continuum has no hydrogen bonds, and hydrates small or highly charged ions too weakly, so without outer waters a reaction that neutralises charge is often too favourable by many powers of ten.", "structures": "The learned potential OrbMol-v2, with a cheap continuum and corrections from DFT, searched the number of bound waters, the donors, the protons' places, the shape and the conformation. The lowest forms were then relaxed in B3LYP-D4 by PySCF, in C-PCM water with SMD's radii, with def2-SVP on H to F, def2-TZVP on heavier atoms (less the main groups' f functions), and diffuse functions on N, chalcogens and halogens. They were ranked by their free energy in ωB97M-V, the main method, less 8 kJ/mol for each bound water, which is our estimate of its gain from outer waters. The lowest was given outer waters, as were any close second and any likely form with one or two more bound waters, which may last only among outer ones. The lowest of those was then taken, by that method and the potential's vibrations, or by DFT's own where those were in doubt. It's used in every method. The model with no outer waters uses the form from which that cluster was begun, which needn't be its own lowest. Except under its clusters, a species is described below as it is with no outer waters.", "outer_waters": "The learned potential searched about 250 arrangements of the outer waters on that form, and B3LYP-D4 relaxed the whole of the likeliest cluster in which the solute keeps its protons and ligands. Its vibrations are from one-sided differences of DFT's forces, less the potential's estimate of their anharmonic error. A solute X has the chemical potential of X(H₂O)₁₂, less that of (H₂O)₁₂ at a twelfth of the liquid's concentration. One minimum so stands for the liquid's many arrangements. Bound waters may come off as it relaxes, which leaves more than 12 outer ones, and those further ones are subtracted at water's own chemical potential. The solute's conformation isn't searched again among the waters, so it may keep an inner hydrogen bond that they would really open. A free ligand, or an ion with only water's ligands, usually has the mean of two or three independent searches. Any CCSD(T) value with outer waters is ωB97M-V's, plus what CCSD(T) changes in the reaction without them, in which each proton is for this counted as H₃O⁺ less H₂O. There is none if a species has another form among the waters.", "free_energies": "All methods share the terms for nuclear motion: a rigid rotor with B3LYP-D4's unscaled harmonic vibrations, from differences of its forces, with Grimme's free-rotor entropy for modes under about 100 cm⁻¹. Small imaginary wavenumbers, which waters' nearly free turns often give, count as real. The terms include the spin's multiplicity and the symmetry number, which for a complex and its clusters is that of its donors on the nearest ideal polyhedron, halved if it's chiral and its ligand isn't. A linear complex has the whole molecule's, if that is larger. Other forms, conformers and orbital degeneracy aren't counted. Solutes are at 1 mol/L, and water is the pure liquid.", "energies": "Final energies are single points by PySCF, in the def2-TZVPD basis with density fitting, in SMD's continuum of water at 25 °C, with SMD18's radii for Br and I and at least 2 Å for each metal. Elements past Kr have def2's scalar-relativistic core potentials, and there is no other relativity, no spin–orbit coupling and no counterpoise correction. The second continuum is C-PCM, with 1.2 times the van der Waals radii (1.32 Å for H, and at least 2.4 Å for metals) and no surface tensions. The values in a vacuum are on the same structures. There most ions with two or more negative charges don't bind their last electrons, which only the basis holds in. Open shells are unrestricted. Several fillings of the centre's open shell were tried where its levels lie close.", "water": "With outer waters, a water molecule's chemical potential is the step from (H₂O)₁₂ to (H₂O)₁₃, by the means of about 16 searches of each. Without them, it's that of one molecule in the continuum, at 55.34 mol/L.", "protons": "With outer waters, the proton's chemical potential is calculated, as the step from (H₂O)₁₂ to H⁺(H₂O)₁₂. Without them it isn't calculated: its hydration free energy is −1112.5 kJ/mol, which Tissandier and colleagues derived from measurements (as given by Kelly, Cramer and Truhlar, J. Phys. Chem. B 111, 408).", "properties": "Charges, spins and Wiberg's bond orders are of ωB97M-V's orbitals in SMD, in intrinsic atomic orbitals that are built on the free atoms' Hartree–Fock orbitals. The frontier levels are that calculation's too, where the lowest empty one is often a diffuse state, and the dipole is about the centre of mass.", "tests": "Of 464 species that were searched again with twice the starts, 13 came out over 14 kJ/mol lower with outer waters, which is 2.5 powers of ten in a constant, and 13 as much higher. The largest fall was 25 kJ/mol. Of 925 searches of outer waters on ions that had several, 1 ended over 25 kJ/mol above their middle one, or the lower of two. Such a stray is left out, but wouldn't be noticed in a complex with a ligand, which nearly always has only one. In 189 reactions with no outer waters, ωB97M-V/def2-QZVPPD was 2.9 kJ/mol from the main method on average (4.2% of their free energies' mean size). In 189 reactions with no outer waters, ωB97M-V by Psi4 was 0.9 kJ/mol from the main method on average (1.3% of their free energies' mean size).", "runs": "The runs below include those on rival forms, whose warnings needn't apply to the forms that are used."}, "results": [{"model": "with 12 outer waters", "equation": "[Co(C₃H₄N₂)₂(H₂O)₄]²⁺ ⇌ [Co(C₃H₄N₂)₂(OH)(H₂O)₂]⁺ + H₂O + H⁺", "known_error": "Against 183 pKa values of complexes and oxoacids that were measured, or follow from measured constants, ωB97M-V's values with 12 outer waters were 1.6 powers of ten off on average (26% of their mean size), with a mean error of −0.3. The other methods' average misses were: PBE0-D3(BJ) 2.2, r²SCAN-D4 2.6, CCSD(T) 2.1 (on 81). Between like-charged cases that differ only in the ion or the ligand, the 1548 changes were off by 55% of their measured mean size, and 90% of the 1221 of a power of ten or more had the right sign. Within one oxidation state, the 563 changes were off by 80% of their measured mean size, and 85% of the 362 of a power of ten or more had the right sign. The check of ωB97M-V, whose marks were 2 powers of ten, 50% and 85%, was missed. For the 27 with this case's charges, the mean error was −0.4, with a standard deviation of 1.6. For the 8 with this ion, the mean error was −1.2, with a standard deviation of 1.1. Too few have this ligand to give an error for those.", "scatter": "Independent searches of one solute's outer waters scatter by about 6 kJ/mol, which here is a standard deviation of about 1.4 in the value.", "pKa": {"ωB97M-V": 10.7, "PBE0-D3(BJ)": 6.0, "r²SCAN-D4": 5.8}, "agreement": "The 3 methods agree in sign, and span 4.9, or 46% of ωB97M-V's value. They share the structures and the model of the water, whose errors aren't in that spread."}, {"model": "with no outer waters", "equation": "[Co(C₃H₄N₂)₂(H₂O)₄]²⁺ ⇌ [Co(C₃H₄N₂)₂(OH)(H₂O)₂]⁺ + H₂O + H⁺", "known_error": "Against 184 pKa values of complexes and oxoacids that were measured, or follow from measured constants, ωB97M-V's values with no outer waters were 3.7 powers of ten off on average (61% of their mean size), with a mean error of −1.6. The other methods' average misses were: PBE0-D3(BJ) 3.7, r²SCAN-D4 3.6, LC-ωPBE-D3(BJ) 3.8, CCSD(T) 4.3 (on 98). Between like-charged cases that differ only in the ion or the ligand, the 1583 changes were off by 91% of their measured mean size, and 87% of the 1256 of a power of ten or more had the right sign. Within one oxidation state, the 564 changes were off by 118% of their measured mean size, and 85% of the 363 of a power of ten or more had the right sign. The check of ωB97M-V, whose marks were 2 powers of ten, 50% and 85%, was missed. For the 27 with this case's charges, the mean error was −3.1, with a standard deviation of 2.6. For the 8 with this ion, the mean error was −1.5, with a standard deviation of 2.3. Too few have this ligand to give an error for those.", "pKa": {"ωB97M-V": 9.6, "PBE0-D3(BJ)": 11.2, "r²SCAN-D4": 9.4, "LC-ωPBE-D3(BJ)": 10.8}, "agreement": "The 4 methods agree in sign, and span 1.8, or 19% of ωB97M-V's value. They share the structures and the model of the water, whose errors aren't in that spread.", "in_another_continuum": {"ωB97M-V in C-PCM": 9.5}}], "free_energy's_parts_kJ_per_mol": {"ωB97M-V energy in a vacuum": 813.0, "ωB97M-V SMD solvation": 431.2, "the protons' cited hydration": -1112.5, "B3LYP-D4 nuclear motion, with spin and symmetry": -76.9, "total with no outer waters": 54.8, "ωB97M-V change to the model with outer waters": 6.2, "total with 12 outer waters": 60.9}, "species": [{"species": "[Co(C₃H₄N₂)₂(H₂O)₄]²⁺", "spin": "quartet", "spins_tried": ["quartet"], "ωB97M-V_⟨S²⟩": 3.755, "coordination_number": 6, "shape": "octahedral", "opposite_each_other": ["H₂O and H₂O", "H₂O and ring N of C₃H₄N₂", "H₂O and ring N of C₃H₄N₂"], "bonds_to_the_centre": [{"donor": "ring N of C₃H₄N₂", "B3LYP-D4_lengths_Å": [2.073, 2.086], "ωB97M-V_bond_orders": [0.23, 0.23]}, {"donor": "H₂O", "B3LYP-D4_lengths_Å": [2.152, 2.18, 2.184, 2.19], "ωB97M-V_bond_orders": [0.15, 0.14, 0.14, 0.13]}], "ωB97M-V_charges_e": {"Co": 1.4, "C₃H₄N₂, on average": 0.14, "H₂O, on average": 0.08}, "ωB97M-V_spin_on_the_centre": 2.78, "the_ligands'_movable_protons_are_on": {"ring N": 2}, "most_positive_proton": {"on": "O", "ωB97M-V_charge_e": 0.431, "B3LYP-D4_bond_length_Å": 0.971}, "ωB97M-V_levels_eV": {"highest filled": -9.269, "lowest empty": 0.493}, "ωB97M-V_dipole_D": 8.17, "ωB97M-V_SMD_solvation_energy_kJ_per_mol": -753.0, "B3LYP-D4_zero_point_energy_kJ_per_mol": 639.4, "symmetry_number": 2, "searched": {"relaxations by the learned potential": 220, "constitutions ranked by DFT": 9, "forms that DFT began to relax": 9}, "other_forms": [{"form": "[Co(C₃H₄N₂)₂(H₂O)₃]²⁺", "spin": "quartet", "shape": "trigonal bipyramidal", "donors": {"ring N of C₃H₄N₂": 2, "H₂O": 3}, "the_ligands'_movable_protons_are_on": {"ring N": 2}, "free_energy_above_it_with_no_outer_waters_kJ_per_mol": {"ωB97M-V": 18.2, "PBE0-D3(BJ)": 12.6, "r²SCAN-D4": 16.8, "LC-ωPBE-D3(BJ)": 11.0}}, {"form": "[Co(C₃H₄N₂)₂(H₂O)₂]²⁺", "spin": "quartet", "shape": "tetrahedral", "donors": {"ring N of C₃H₄N₂": 2, "H₂O": 2}, "the_ligands'_movable_protons_are_on": {"ring N": 2}, "free_energy_above_it_with_no_outer_waters_kJ_per_mol": {"ωB97M-V": 24.7, "PBE0-D3(BJ)": 12.5, "r²SCAN-D4": 23.8, "LC-ωPBE-D3(BJ)": 9.6}}], "B3LYP-D4_harmonic_wavenumbers_cm⁻¹": "17 22 32 42 50 76 80 89 101 103 115 129 134 138 147 158 174 183 198 202 218 250 278 291 307 365 373 384 392 501 521 534 539 613 614 654 658 686 687 763 767 859 861 892 896 932 933 957 959 1074 1076 1098 1102 1137 1140 1198 1199 1280 1282 1373 1376 1454 1456 1533 1536 1575 1577 1577 1578 1584 1584 3271 3276 3281 3284 3291 3293 3596 3596 3752 3753 3755 3756 3829 3830 3832 3834", "B3LYP-D4_atoms_Å": "Co 0.000 0.000 0.000; C -0.796 4.137 0.621; C 0.012 3.028 0.635; N -0.720 1.931 0.220; C -1.947 2.367 -0.041; N -2.028 3.693 0.191; H -0.611 5.177 0.873; H 1.060 2.947 0.909; H -2.782 1.764 -0.391; C 4.036 1.147 -0.856; C 3.012 0.850 0.008; N 1.895 0.490 -0.722; C 2.236 0.569 -2.003; N 3.521 0.963 -2.119; H 5.061 1.466 -0.688; H 3.003 0.871 1.094; H 1.592 0.356 -2.853; O -1.922 -0.742 0.744; O 0.583 -2.105 -0.024; O 0.739 0.061 2.050; O -0.856 -0.269 -1.956; H -0.516 -1.031 -2.452; H -1.942 -1.699 0.907; H 0.042 -2.681 -0.587; H 0.037 0.174 2.710; H 4.019 1.100 -2.997; H -1.820 -0.382 -1.939; H -2.218 -0.337 1.574; H -2.862 4.265 0.066; H 1.497 -2.245 -0.321; H 1.228 -0.729 2.329", "its_clusters_with_outer_waters": [{"hydrogen_bonds_given_to_the_outer_waters": 9, "hydrogen_bonds_taken_from_them": 3, "ωB97M-V_charge_on_them_e": 0.41, "B3LYP-D4_bonds_to_the_centre_Å": {"ring N of C₃H₄N₂": [2.073, 2.095], "H₂O": [2.151, 2.181, 2.201, 2.239]}, "ωB97M-V_chemical_potential_less_that_with_no_outer_waters_kJ_per_mol": -10.0}], "the_first_cluster's_B3LYP-D4_atoms_Å": "Co 0.000 0.000 0.000; C -0.657 4.186 0.429; C 0.129 3.059 0.452; N -0.643 1.968 0.105; C -1.868 2.428 -0.125; N -1.915 3.761 0.061; H -0.436 5.230 0.634; H 1.185 2.960 0.690; H -2.726 1.830 -0.421; C 4.090 0.577 -1.149; C 3.101 0.346 -0.225; N 1.876 0.354 -0.861; C 2.116 0.585 -2.145; N 3.443 0.727 -2.354; H 5.171 0.648 -1.059; H 3.188 0.176 0.844; H 1.372 0.658 -2.933; O -1.869 -0.568 1.094; O 0.497 -2.123 0.045; O 0.853 0.223 2.016; O -0.945 -0.293 -1.910; H -0.558 -1.026 -2.452; H -1.815 -1.426 1.594; H -0.271 -2.662 -0.256; H 0.139 0.627 2.552; H 3.882 0.911 -3.254; H -1.888 -0.544 -1.776; H -1.962 0.117 1.791; H -2.751 4.359 -0.056; H 0.706 -2.393 0.974; H 0.986 -0.677 2.397; O -4.181 5.461 -0.236; H -4.932 5.218 0.328; H -4.549 5.481 -1.134; O -3.692 -2.948 4.531; H -4.404 -2.305 4.384; H -3.345 -2.727 5.410; O 0.907 -2.425 2.694; H -0.039 -2.652 2.861; H 1.464 -3.084 3.171; O 0.035 -2.443 -3.264; H 0.079 -2.496 -4.230; H 0.949 -2.619 -2.924; O -3.342 -1.254 -1.041; H -4.275 -1.018 -1.152; H -3.056 -0.919 -0.157; O -1.677 -5.068 0.963; H -2.463 -5.634 0.933; H -1.660 -4.600 0.096; O 2.349 -2.782 -1.881; H 1.798 -2.560 -1.092; H 2.610 -3.707 -1.754; O -1.610 -3.447 -1.240; H -2.329 -2.779 -1.215; H -1.118 -3.265 -2.069; O -1.503 1.316 3.117; H -1.797 1.224 4.036; H -1.588 2.261 2.912; O 2.557 -4.220 3.985; H 2.468 -5.127 3.653; H 2.382 -4.292 4.937; O -1.760 -2.844 2.559; H -1.820 -3.683 2.040; H -2.448 -2.891 3.263; O -0.963 2.115 -3.352; H -0.937 1.265 -2.861; H -0.726 1.879 -4.261"}, {"species": "[Co(C₃H₄N₂)₂(OH)(H₂O)₂]⁺", "spin": "quartet", "spins_tried": ["quartet"], "ωB97M-V_⟨S²⟩": 3.756, "coordination_number": 5, "shape": "trigonal bipyramidal", "opposite_each_other": ["H₂O and H₂O"], "bonds_to_the_centre": [{"donor": "ring N of C₃H₄N₂", "B3LYP-D4_lengths_Å": [2.047, 2.047], "ωB97M-V_bond_orders": [0.25, 0.24]}, {"donor": "OH", "B3LYP-D4_lengths_Å": [1.915], "ωB97M-V_bond_orders": [0.38]}, {"donor": "H₂O", "B3LYP-D4_lengths_Å": [2.183, 2.347], "ωB97M-V_bond_orders": [0.13, 0.09]}], "ωB97M-V_charges_e": {"Co": 1.35, "C₃H₄N₂, on average": 0.14, "OH": -0.77, "H₂O, on average": 0.07}, "ωB97M-V_spin_on_the_centre": 2.74, "the_ligands'_movable_protons_are_on": {"ring N": 2}, "most_positive_proton": {"on": "O", "ωB97M-V_charge_e": 0.43, "B3LYP-D4_bond_length_Å": 0.971}, "ωB97M-V_levels_eV": {"highest filled": -9.25, "lowest empty": 0.716}, "ωB97M-V_dipole_D": 8.26, "ωB97M-V_SMD_solvation_energy_kJ_per_mol": -291.0, "B3LYP-D4_zero_point_energy_kJ_per_mol": 544.8, "symmetry_number": 2, "searched": {"relaxations by the learned potential": 220, "constitutions ranked by DFT": 17, "forms that DFT began to relax": 9}, "other_forms": [{"form": "[Co(C₃H₄N₂)₂(OH)(H₂O)]⁺", "spin": "quartet", "shape": "tetrahedral", "donors": {"ring N of C₃H₄N₂": 2, "H₂O": 1, "OH": 1}, "the_ligands'_movable_protons_are_on": {"ring N": 2}, "free_energy_above_it_with_no_outer_waters_kJ_per_mol": {"ωB97M-V": -6.5, "PBE0-D3(BJ)": -13.0, "r²SCAN-D4": -5.7, "LC-ωPBE-D3(BJ)": -14.3}}], "B3LYP-D4_harmonic_wavenumbers_cm⁻¹": "10i 18 26 65 80 88 105 118 126 135 150 154 162 175 182 218 236 262 267 322 363 400 459 490 528 617 618 654 658 679 688 689 762 764 860 861 891 892 932 932 959 959 1073 1074 1095 1098 1137 1139 1198 1198 1277 1279 1369 1370 1456 1458 1533 1536 1576 1577 1583 1584 3277 3277 3282 3283 3294 3294 3594 3596 3759 3766 3815 3833 3843", "B3LYP-D4_atoms_Å": "Co 0.000 0.000 0.000; C 1.679 -2.262 -3.179; C 0.704 -1.455 -2.651; N 1.047 -1.125 -1.352; C 2.209 -1.722 -1.100; N 2.618 -2.414 -2.181; H 1.788 -2.732 -4.152; H -0.212 -1.096 -3.110; H 2.766 -1.674 -0.167; C -3.893 -1.691 -0.088; C -2.804 -1.122 -0.697; N -1.859 -0.815 0.266; C -2.368 -1.193 1.435; N -3.594 -1.722 1.257; H -4.833 -2.069 -0.481; H -2.635 -0.916 -1.750; H -1.886 -1.098 2.406; O 0.569 1.724 0.608; O -0.933 1.080 -1.863; O 0.823 -0.917 1.802; H 0.356 2.449 0.004; H 1.730 -0.630 1.992; H -0.256 1.619 -2.302; H -4.194 -2.083 1.997; H 0.866 -1.887 1.781; H 3.478 -2.956 -2.243; H -1.595 1.722 -1.564", "forms_compared_with_outer_waters": {"about": "Each is from its own search, and as DFT left it. Their free energies are by ωB97M-V and the learned potential's vibrations, and are unsure by about 10 kJ/mol. ", "forms": [{"form": "[Co(C₃H₄N₂)₂(OH)(H₂O)₂]⁺", "spin": "quartet", "shape": "trigonal bipyramidal", "donors": {"ring N of C₃H₄N₂": 2, "OH": 1, "H₂O": 2}, "the_ligands'_movable_protons_are_on": {"ring N": 2}, "free_energy_kJ_per_mol": 0}, {"form": "[Co(C₃H₄N₂)₂(OH)(H₂O)₃]⁺", "spin": "quartet", "shape": "octahedral", "donors": {"ring N of C₃H₄N₂": 2, "OH": 1, "H₂O": 3}, "the_ligands'_movable_protons_are_on": {"ring N": 2}, "free_energy_kJ_per_mol": 10}, {"form": "[Co(C₃H₄N₂)₂(OH)(H₂O)]⁺", "spin": "quartet", "shape": "tetrahedral", "donors": {"ring N of C₃H₄N₂": 2, "H₂O": 1, "OH": 1}, "the_ligands'_movable_protons_are_on": {"ring N": 2}, "free_energy_kJ_per_mol": 21}]}, "its_clusters_with_outer_waters": [{"hydrogen_bonds_given_to_the_outer_waters": 5, "hydrogen_bonds_taken_from_them": 3, "ωB97M-V_charge_on_them_e": 0.07, "B3LYP-D4_bonds_to_the_centre_Å": {"ring N of C₃H₄N₂": [2.039, 2.045], "OH": [1.964], "H₂O": [2.146, 2.312]}, "ωB97M-V_chemical_potential_less_that_with_no_outer_waters_kJ_per_mol": -19.9}], "the_first_cluster's_B3LYP-D4_atoms_Å": "Co 0.000 0.000 0.000; C 1.704 -1.267 -3.682; C 1.051 -0.334 -2.915; N 0.840 -0.860 -1.654; C 1.353 -2.089 -1.667; N 1.879 -2.368 -2.873; H 2.049 -1.245 -4.712; H 0.728 0.667 -3.182; H 1.357 -2.785 -0.831; C -3.809 -1.697 0.794; C -2.949 -1.002 -0.020; N -1.750 -0.821 0.647; C -1.893 -1.396 1.841; N -3.120 -1.928 1.964; H -4.828 -2.042 0.644; H -3.105 -0.628 -1.028; H -1.136 -1.445 2.619; O 0.578 1.734 0.720; O -1.284 1.222 -1.484; O 1.276 -1.082 1.344; H 0.254 2.477 0.192; H 1.339 -0.646 2.238; H -0.726 1.965 -1.829; H -3.430 -2.492 2.775; H 1.030 -2.018 1.539; H 2.336 -3.258 -3.141; H -2.007 1.655 -1.007; O -3.512 -3.806 4.047; H -2.804 -4.343 3.611; H -3.144 -3.548 4.905; O 1.399 0.097 3.762; H 2.221 0.646 3.723; H 0.650 0.736 3.649; O 2.975 2.550 -2.011; H 3.118 2.341 -1.054; H 3.085 1.700 -2.465; O -1.608 -5.196 2.624; H -1.992 -5.383 1.754; H -0.818 -4.633 2.440; O 0.641 -3.603 2.276; H 1.409 -4.188 2.189; H 0.698 -3.231 3.197; O 3.149 -4.781 -3.670; H 2.552 -5.545 -3.719; H 3.862 -5.070 -3.078; O 3.203 1.872 0.670; H 3.496 0.945 0.511; H 2.196 1.814 0.716; O 0.669 -2.370 4.680; H 1.001 -1.467 4.456; H 1.267 -2.704 5.365; O 0.336 3.210 -2.419; H 1.287 2.994 -2.243; H 0.186 4.063 -1.985; O 3.834 -0.823 0.359; H 3.849 -1.084 -0.574; H 2.918 -1.027 0.667; O -0.584 1.840 3.090; H -1.422 1.361 3.003; H -0.188 1.838 2.163; O 3.642 1.634 3.386; H 3.529 1.823 2.420; H 3.611 2.500 3.820"}], "run_times": ["a search by a learned potential (OrbMol-v2, with a cheap continuum), with single points and forces by B3LYP-D4 in C-PCM water in PySCF, 2 runs (30 to 31 atoms): 1,058 to 1,186 s each on 16 vCPUs (AMD EPYC).", "relaxation of the likeliest forms by B3LYP-D4 in C-PCM water, in PySCF, 2 runs (30 to 31 atoms): 2,349 to 2,494 s each on 16 vCPUs (AMD EPYC).", "a search by a learned potential (OrbMol-v2, with a cheap continuum), with single points by B3LYP-D4 in C-PCM water in PySCF (3 atoms): 18 s on 8 vCPUs (AMD EPYC).", "relaxation of the likeliest forms by B3LYP-D4 in C-PCM water, in PySCF (3 atoms): 17 s on 4 vCPUs (AMD EPYC).", "vibrations by B3LYP-D4 in C-PCM water, in PySCF (3 atoms): 5 s on 4 vCPUs (AMD EPYC).", "def2-TZVPD single points in PySCF, in four functionals in SMD water, and in ωB97M-V also in C-PCM and a vacuum, 4 runs (3 to 25 atoms): 11 to 2,202 s each on 4 vCPUs (AMD EPYC, Intel Xeon).", "def2-TZVPD single points in PySCF, in four functionals in SMD water, and in ωB97M-V also in C-PCM and a vacuum, 5 runs (27 to 31 atoms): 821 to 1,286 s each on 8 vCPUs (AMD EPYC).", "vibrations by B3LYP-D4 in C-PCM water, in PySCF, 2 runs (28 to 31 atoms): 1,022 to 1,101 s each on 32 vCPUs (AMD EPYC).", "vibrations by B3LYP-D4 in C-PCM water, in PySCF, 3 runs (24 to 27 atoms): 1,133 to 1,943 s each on 16 vCPUs (AMD EPYC, Intel Xeon).", "a search of outer waters by a learned potential (OrbMol-v2, with a cheap continuum), 4 runs (60 to 67 atoms): 965 to 1,206 s each on 32 vCPUs (AMD EPYC, Intel Xeon).", "relaxation with outer waters by B3LYP-D4 in C-PCM water, in PySCF, 4 runs (60 to 67 atoms): 2,108 to 3,470 s each on 32 vCPUs (AMD EPYC).", "vibrations with outer waters by B3LYP-D4 in C-PCM water, in PySCF, 11 runs (63 to 67 atoms): 3,130 to 5,422 s each on 32 vCPUs (AMD EPYC, Intel Xeon).", "def2-TZVPD single points in PySCF, in three functionals in SMD water, 4 runs (60 to 67 atoms): 1,256 to 3,121 s each on 32 vCPUs (AMD EPYC, Intel Xeon).", "a search for forms with more bound waters by a learned potential (OrbMol-v2, with a cheap continuum), with single points by B3LYP-D4 in C-PCM water in PySCF (30 atoms): 213 s on 8 vCPUs (Intel Xeon)."]}